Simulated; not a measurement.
{"series": "Crystals of M(C14H23)2(thf) (C14H23 is CC(C)c1cc(C(C)C)c(C(C)C)[cH-]1; thf is C1CCOC1)", "what_changes": "the metal M, or the crystal's form", "about": "These values are gathered from the members' own records, and the series may have further members that aren't given here. A pair of members is compared in the methods that have both. The methods disagree on it if two put it in opposite orders, each by more than any stated margin, and it's otherwise too close to tell if one is within that margin. Signs are counted likewise. A percentage is null where the mean size is within the margin. Agreement between methods doesn't show that they're right.", "quantities": [{"quantity": "the static energy of sublimation, in kJ/mol", "methods_and_checks": ["Plane-wave PAW DFT in VASP 6.6.1, at 520 eV, without spin–orbit coupling. rev-vdW-DF2 relaxed the crystal, with its cell and in its starting symmetry unless a mode at Γ proved clearly unstable, and the free molecule. r²SCAN-D4, r²SCAN+rVV10 and, in all but the dearest crystals, PBE0-D4 are single points on those structures. The compound is taken to stay this crystal and to evaporate whole: melting, other crystal forms, the loss of a ligand and decomposition weren't calculated, so a value doesn't show that it can be sublimed. In a check against measurements, rev-vdW-DF2 met our marks for enthalpies and temperatures, but missed our mark for changes between like compounds. They're mostly halides, carbonyls, cyclopentadienyls and β-diketonates, with no amide or alkoxide. Some vibrations, single points and gases' shapes were redone after its first scores. On 69 measured crystals the enthalpy's mean error was 13% in rev-vdW-DF2, 13% in r²SCAN-D4, 19% in r²SCAN+rVV10 and 11% in PBE0-D4, with biases of +8%, +3%, +17% and +3%. Part of that is the measurements', as two of one compound differ by 13% on average, in the 39 that have several. In rev-vdW-DF2 the change between 92 like pairs was off by 14 kJ/mol (81% of its mean size), with the right sign in 40 of the 53 changes of 10 kJ/mol or more. On 29, the kelvins at which a measured pressure is reached were off by 8%, 12%, 8% and 12%, in that order of methods, and the pressures by a mean 1.0, 1.6, 1.0 and 1.7 powers of ten. For the 16 metal-organics, hypothetical packings included, log10 of the calculated pressure over the measured one averaged +1.2, +1.9, +0.1 and +2.4, and 9 M(acac)3's entropies of sublimation were 12 to 20% too high, which r²SCAN+rVV10's high enthalpies offset. Hypothetical packings were off by 24% in 25 enthalpies and 15% in 6 temperatures, in rev-vdW-DF2. The worst temperature, ZrBr4's, was off by -44%."], "members": [{"member": "Ca(C14H23)2(thf) in C2/c, hypothetical, packed as its analogue in COD 2005496", "rev-vdW-DF2": 176.2, "r²SCAN-D4": 152.5, "r²SCAN+rVV10": 180.0, "PBE0-D4": 145.0}, {"member": "Sr(C14H23)2(thf) in C2/c, COD 2005496", "rev-vdW-DF2": 183.4, "r²SCAN-D4": 158.5, "r²SCAN+rVV10": 187.3, "PBE0-D4": 150.8}, {"member": "Ba(C14H23)2(thf) in C2/c, hypothetical, packed as its analogue in COD 2005496", "note": "Free Ba(C14H23)2(thf) has 2 modes under 15 cm⁻¹ in size. Unless it's only a group's turning, such a mode swings too far in the harmonic model, and each may overstate the pressure two to four times.", "rev-vdW-DF2": 188.4, "r²SCAN-D4": 162.7, "r²SCAN+rVV10": 191.1, "PBE0-D4": 156.5}], "agreement": {"margin": 2.0, "all methods": {"on_each_member's_sign": {"agree": 3, "disagree": 0}, "on_each_pair's_order": {"agree": 3, "disagree": 0}}, "r²SCAN-D4 against rev-vdW-DF2": {"on_each_member's_sign": {"agree": 3, "disagree": 0}, "on_each_pair's_order": {"agree": 3, "disagree": 0}, "mean_difference": -24.8, "mean_absolute_difference_as_percent_of_the_mean_size": 13.6, "mean_absolute_difference_in_changes_between_members_as_percent_of_their_mean_size": 16.4}, "r²SCAN+rVV10 against rev-vdW-DF2": {"on_each_member's_sign": {"agree": 3, "disagree": 0}, "on_each_pair's_order": {"agree": 3, "disagree": 0}, "mean_difference": 3.47, "mean_absolute_difference_as_percent_of_the_mean_size": 1.9, "mean_absolute_difference_in_changes_between_members_as_percent_of_their_mean_size": 9.8}, "PBE0-D4 against rev-vdW-DF2": {"on_each_member's_sign": {"agree": 3, "disagree": 0}, "on_each_pair's_order": {"agree": 3, "disagree": 0}, "mean_difference": -31.9, "mean_absolute_difference_as_percent_of_the_mean_size": 17.5, "mean_absolute_difference_in_changes_between_members_as_percent_of_their_mean_size": 11.5}}}, {"quantity": "the temperature at which the crystal's vapour pressure is 133 Pa, in K", "methods_and_checks": ["Plane-wave PAW DFT in VASP 6.6.1, at 520 eV, without spin–orbit coupling. rev-vdW-DF2 relaxed the crystal, with its cell and in its starting symmetry unless a mode at Γ proved clearly unstable, and the free molecule. r²SCAN-D4, r²SCAN+rVV10 and, in all but the dearest crystals, PBE0-D4 are single points on those structures. The compound is taken to stay this crystal and to evaporate whole: melting, other crystal forms, the loss of a ligand and decomposition weren't calculated, so a value doesn't show that it can be sublimed. Every method shares rev-vdW-DF2's harmonic vibrations. The crystal has no thermal expansion or disorder, which overstates the entropy of sublimation and the pressure. The gas is ideal, with one conformer and any mirror image. Above its melting point the real pressure is the liquid's, which is lower. In a check against measurements, rev-vdW-DF2 met our marks for enthalpies and temperatures, but missed our mark for changes between like compounds. They're mostly halides, carbonyls, cyclopentadienyls and β-diketonates, with no amide or alkoxide. Some vibrations, single points and gases' shapes were redone after its first scores. On 69 measured crystals the enthalpy's mean error was 13% in rev-vdW-DF2, 13% in r²SCAN-D4, 19% in r²SCAN+rVV10 and 11% in PBE0-D4, with biases of +8%, +3%, +17% and +3%. Part of that is the measurements', as two of one compound differ by 13% on average, in the 39 that have several. In rev-vdW-DF2 the change between 92 like pairs was off by 14 kJ/mol (81% of its mean size), with the right sign in 40 of the 53 changes of 10 kJ/mol or more. On 29, the kelvins at which a measured pressure is reached were off by 8%, 12%, 8% and 12%, in that order of methods, and the pressures by a mean 1.0, 1.6, 1.0 and 1.7 powers of ten. For the 16 metal-organics, hypothetical packings included, log10 of the calculated pressure over the measured one averaged +1.2, +1.9, +0.1 and +2.4, and 9 M(acac)3's entropies of sublimation were 12 to 20% too high, which r²SCAN+rVV10's high enthalpies offset. Hypothetical packings were off by 24% in 25 enthalpies and 15% in 6 temperatures, in rev-vdW-DF2. The worst temperature, ZrBr4's, was off by -44%."], "members": [{"member": "Ca(C14H23)2(thf) in C2/c, hypothetical, packed as its analogue in COD 2005496", "rev-vdW-DF2": 533.0, "r²SCAN-D4": 458.0, "r²SCAN+rVV10": 545.0, "PBE0-D4": 434.0}, {"member": "Sr(C14H23)2(thf) in C2/c, COD 2005496", "rev-vdW-DF2": 527.0, "r²SCAN-D4": 452.0, "r²SCAN+rVV10": 539.0, "PBE0-D4": 430.0}, {"member": "Ba(C14H23)2(thf) in C2/c, hypothetical, packed as its analogue in COD 2005496", "note": "Free Ba(C14H23)2(thf) has 2 modes under 15 cm⁻¹ in size. Unless it's only a group's turning, such a mode swings too far in the harmonic model, and each may overstate the pressure two to four times.", "rev-vdW-DF2": 519.0, "r²SCAN-D4": 445.0, "r²SCAN+rVV10": 526.0, "PBE0-D4": 428.0}], "agreement": {"margin": 5.0, "all methods": {"on_each_member's_sign": {"agree": 3, "disagree": 0}, "on_each_pair's_order": {"agree": 1, "disagree": 0, "too_close_to_tell": 2}}, "r²SCAN-D4 against rev-vdW-DF2": {"on_each_member's_sign": {"agree": 3, "disagree": 0}, "on_each_pair's_order": {"agree": 3, "disagree": 0}, "mean_difference": -74.7, "mean_absolute_difference_as_percent_of_the_mean_size": 14.2, "mean_absolute_difference_in_changes_between_members_as_percent_of_their_mean_size": 7.1}, "r²SCAN+rVV10 against rev-vdW-DF2": {"on_each_member's_sign": {"agree": 3, "disagree": 0}, "on_each_pair's_order": {"agree": 3, "disagree": 0}, "mean_difference": 10.3, "mean_absolute_difference_as_percent_of_the_mean_size": 2.0, "mean_absolute_difference_in_changes_between_members_as_percent_of_their_mean_size": 35.7}, "PBE0-D4 against rev-vdW-DF2": {"on_each_member's_sign": {"agree": 3, "disagree": 0}, "on_each_pair's_order": {"agree": 1, "disagree": 0, "too_close_to_tell": 2}, "mean_difference": -95.7, "mean_absolute_difference_as_percent_of_the_mean_size": 18.2, "mean_absolute_difference_in_changes_between_members_as_percent_of_their_mean_size": 57.1}}}]}